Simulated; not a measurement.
{"material": "amorphous SiO₂/largely crystalline HfO₂ with an oxide layer of 75% Sc and 25% Gd", "family": "dipole layers between amorphous silica and largely crystalline hafnia", "design": {"dopant": "Sc", "codopant": "Gd", "share": 25}, "added_cations_1e14_per_cm2": {"Gd": 1.81, "Sc": 5.44}, "method": "Learned potentials made this structure. NEP89 quenched the two films, and PET-MAD relaxed them, and then, with every mass set to 25 u, melted the middle of the stack at 5000 K, held it at 3200 K for 4.5 ps, cooled it to 1400 K in 9 ps and then to 100 K, and relaxed it. r²SCAN in VASP at 420 eV (PAW, Γ point, dipole correction) then relaxed it for up to 12 steps, towards 0.12 eV/Å. Atoms tagged 0 stayed where the potentials put them, and those tagged 2 moved as one body. A threshold shift is the vacuum step of a blank, which is the same stack with a layer of HfO₂, less this stack's. The learned potential is poor for open 4f shells, so it melted Y in place of Gd, and only the DFT relaxation tells the two apart. There Gd is trivalent, with its 4f electrons held in the core, so their levels are left out of the gap. Our DFT code has no PAW file of Eu, Gd or Yb with 4f in the core, so VASP calculated these cells. The undoped ones are our DFT code's.", "check_against_measurements": "This method missed its check: for six elements, differences between mean shifts were 0.32 V off, where 0.25 was allowed and predicting no change gives 0.44. That supports a large change's direction, and not its size. The other quantities are unchecked. Measured with Gd alone, in other stacks: about −0.35 V from a cap of unknown dose, though +0.11 V without the gate's silicon overlayer (Caraveo-Frescas et al., Applied Physics Letters, 2012). Measured with Sc alone, in other stacks: −0.05 V for a whole film of its oxide, with fixed charge taken out (Adachi et al., ECS Transactions 11(4), 157, 2007).", "limits": "There is no silicon channel, gate metal or fixed charge, and the layer was put at the interface by hand. The potentials have no explicit long-range electrostatics. PET-MAD's energies favour large dipoles more than r²SCAN's do, so it probably exaggerates differences between layers. The slab's free faces can set its gap. The melt's height is fixed by an assumed volume for each oxide, which the added thickness mostly repeats.", "note": "This is one small glass. Its step scatters from glass to glass by 0.6 to 1.2 V, depending on the layer, so only the mean of many is a prediction. A state's shares are of its weight inside VASP's PAW spheres, and another division would give other shares.", "zero_of_the_shifts": "The blank only adds HfO₂ to HfO₂, which should shift nothing, yet its vacuum step lies 0.26 ± 0.05 V from that of the stack with no layer, for an unknown cause. So the zero of these shifts is unsure by about that much, and those from the blank were mostly more negative than the measured ones.", "threshold_shift_of_all_cells_V": {"mean": -0.302, "standard_error": 0.073, "cells": 128, "mean_from_the_stack_with_no_layer": -0.037}, "r2SCAN": {"vacuum_step_hafnia_less_silica_eV": -1.73, "slab_gap_eV": 3.834, "highest_filled_state_shares": {"Si": 0.01, "O": 0.99, "Hf": 0.0, "Gd": 0.0, "Sc": 0.01}, "lowest_empty_state_shares": {"Si": 0.0, "O": 0.14, "Hf": 0.85, "Gd": 0.0, "Sc": 0.01}, "threshold_shift_V": 0.489, "largest_force_left_eV_per_angstrom": 0.178, "dopants": {"Gd": {"effective_coordination_number": 4.6, "oxygen_bond_angstrom": 2.256, "share_of_its_oxygens_on_Si": 0.4, "share_of_its_oxygens_on_Hf": 0.4}, "Sc": {"effective_coordination_number": 4.98, "oxygen_bond_angstrom": 2.089, "share_of_its_oxygens_on_Si": 0.58, "share_of_its_oxygens_on_Hf": 0.42}}, "Si_O_Si_bridges": 40, "oxygens_on_one_Si": 16, "O_O_bonds": 0}, "structure_from_the_learned_potentials": {"cell_angstrom": [10.5, 10.5, 28.0], "elements": "Si Si O O O O Si Si O Si Si Si O O Si O O O O O Si Si Si O Si Si O O Si Si O Si O O O O O Si Si O O O O O O O O O O O Si O Si O O O Si O O O Si O O O O O O O O Si Si O O O O O Hf Hf Hf O O O Hf O O O O O Hf O Hf O Hf O O O O Hf O O Hf O Hf Hf Hf O O Hf Hf O Hf O O O O O Hf O O O O O Hf Hf Hf O Hf O Hf O O O O O O Hf O O O O O Hf O Hf O O O O O O O Gd O Sc Sc Sc O O Sc Gd Sc Sc O O", "tags": "11101110100010000010101010011111000100001110011001001010010111100110010111211111121212222121212112221222111211222212111221212112221111222222112111111111111111111111", "positions_angstrom": [[0.906, 0.223, 15.35], [8.114, 1.092, 9.024], [2.024, 5.738, 9.434], [2.651, 1.291, 7.026], [8.733, 3.931, 11.104], [7.983, 0.85, 12.882], [3.163, 8.712, 12.628], [8.625, 1.405, 5.916], [7.356, 8.2, 12.642], [2.862, 2.906, 6.956], [1.826, 6.92, 8.309], [10.411, 3.842, 5.866], [1.558, 7.564, 17.641], [6.499, 3.457, 7.189], [7.624, 4.631, 7.234], [4.256, 3.054, 6.035], [7.015, 5.874, 6.41], [8.949, 10.359, 5.494], [3.851, 7.285, 12.908], [7.37, 8.236, 5.368], [0.757, 3.327, 13.067], [3.783, 0.12, 7.063], [2.613, 4.258, 9.765], [3.461, 9.398, 6.032], [8.404, 7.982, 11.372], [7.291, 8.768, 8.574], [8.755, 1.414, 7.559], [5.302, 2.249, 12.275], [9.256, 5.144, 12.052], [7.531, 3.9, 10.025], [0.323, 4.72, 12.323], [1.026, 7.846, 14.549], [2.096, 7.242, 5.163], [6.136, 8.044, 7.684], [7.091, 1.838, 5.43], [3.951, 5.14, 15.589], [9.135, 4.276, 6.779], [0.604, 6.722, 5.65], [6.324, 7.329, 6.22], [3.176, 3.6, 8.414], [3.193, 9.082, 11.016], [9.581, 9.022, 11.587], [7.251, 2.389, 9.525], [7.843, 4.937, 8.797], [9.776, 2.42, 5.284], [10.305, 3.059, 14.309], [1.618, 8.371, 9.023], [1.421, 3.504, 6.449], [3.222, 7.095, 7.486], [9.094, 6.52, 11.246], [3.409, 7.758, 6.008], [8.639, 8.682, 7.615], [5.09, 3.78, 11.776], [4.869, 7.239, 5.499], [6.18, 0.122, 14.599], [10.0, 7.893, 5.385], [8.78, 8.806, 5.966], [1.521, 0.37, 9.872], [7.026, 10.352, 8.822], [6.21, 4.39, 10.809], [1.72, 1.71, 10.787], [3.69, 4.282, 11.004], [3.105, 1.48, 11.497], [5.224, 0.85, 6.839], [3.758, 9.966, 8.524], [7.482, 8.116, 10.025], [5.074, 4.588, 13.236], [0.204, 5.249, 5.03], [0.657, 6.54, 7.267], [2.54, 9.586, 9.612], [5.748, 2.313, 6.317], [9.189, 0.821, 10.151], [10.004, 7.343, 14.536], [5.839, 2.473, 19.213], [7.806, 2.472, 22.965], [6.119, 0.654, 17.27], [7.279, 5.99, 17.555], [4.652, 4.385, 18.853], [4.836, 7.915, 18.72], [0.58, 4.637, 16.937], [3.587, 9.425, 19.288], [2.556, 5.977, 22.959], [10.427, 7.722, 18.824], [10.247, 2.475, 22.908], [0.756, 0.491, 16.997], [7.808, 5.971, 22.96], [2.549, 9.476, 22.962], [10.201, 7.728, 20.951], [8.952, 7.724, 22.538], [2.29, 0.877, 14.844], [6.365, 9.472, 21.438], [0.862, 2.408, 19.258], [8.953, 0.721, 22.54], [0.646, 5.854, 19.368], [7.478, 4.219, 21.148], [3.784, 6.251, 18.391], [8.058, 9.119, 15.617], [3.699, 0.723, 22.538], [4.951, 0.722, 20.953], [7.48, 0.72, 21.152], [5.624, 3.967, 15.173], [4.952, 7.721, 20.951], [3.699, 7.725, 22.535], [3.702, 4.224, 22.54], [10.082, 0.766, 18.716], [6.191, 9.545, 19.283], [5.941, 4.18, 17.28], [1.116, 5.977, 21.432], [7.523, 9.527, 17.469], [8.835, 2.378, 19.084], [6.366, 5.971, 21.437], [7.479, 7.723, 21.15], [4.951, 4.222, 20.955], [10.203, 0.723, 20.952], [0.952, 9.589, 19.268], [10.248, 5.976, 22.905], [2.374, 5.627, 16.959], [8.55, 4.3, 17.63], [3.443, 0.828, 17.496], [2.229, 7.727, 21.144], [2.231, 0.726, 21.146], [10.122, 0.311, 14.41], [6.365, 2.469, 21.438], [7.386, 2.492, 17.657], [1.113, 9.477, 21.433], [7.479, 2.866, 15.56], [4.818, 0.597, 18.874], [10.243, 9.477, 22.907], [1.116, 2.475, 21.435], [2.554, 2.476, 22.964], [6.156, 5.961, 19.303], [1.904, 6.532, 15.0], [7.212, 5.828, 15.558], [4.079, 8.888, 16.853], [4.99, 9.472, 22.905], [8.953, 4.22, 22.535], [4.996, 2.472, 22.912], [4.998, 5.976, 22.911], [7.801, 9.472, 22.97], [2.23, 4.225, 21.148], [3.023, 3.948, 17.978], [10.317, 4.047, 18.774], [10.202, 4.221, 20.95], [2.318, 9.552, 17.642], [1.46, 3.159, 10.11], [6.393, 7.803, 17.412], [0.66, 1.921, 12.101], [1.611, 8.514, 13.166], [8.992, 6.937, 17.744], [8.612, 0.896, 17.083], [1.311, 9.104, 15.602], [9.286, 4.539, 15.39], [9.043, 9.43, 18.749], [8.035, 7.454, 14.405], [8.12, 0.745, 14.878], [3.404, 1.808, 13.414], [2.324, 3.587, 13.434], [4.642, 2.292, 15.073], [9.652, 0.392, 12.011], [6.067, 0.011, 12.5], [4.522, 0.236, 15.695], [3.276, 5.586, 13.706], [3.978, 9.966, 13.346], [8.505, 5.325, 13.464]]}, "structure_after_r2SCAN": {"cell_angstrom": [10.5, 10.5, 28.0], "elements": "Si Si O O O O Si Si O Si Si Si O O Si O O O O O Si Si Si O Si Si O O Si Si O Si O O O O O Si Si O O O O O O O O O O O Si O Si O O O Si O O O Si O O O O O O O O Si Si O O O O O Hf Hf Hf O O O Hf O O O O O Hf O Hf O Hf O O O O Hf O O Hf O Hf Hf Hf O O Hf Hf O Hf O O O O O Hf O O O O O Hf Hf Hf O Hf O Hf O O O O O O Hf O O O O O Hf O Hf O O O O O O O Gd O Sc Sc Sc O O Sc Gd Sc Sc O O", "tags": "11101110100010000010101010011111000100001110011001001010010111100110010111211111121212222121212112221222111211222212111221212112221111222222112111111111111111111111", "positions_angstrom": [[0.695, 0.12, 15.227], [8.102, 1.103, 9.014], [1.984, 5.734, 9.421], [2.651, 1.291, 7.026], [8.625, 3.9, 11.095], [7.784, 0.752, 12.763], [3.027, 8.652, 12.558], [8.625, 1.405, 5.916], [7.278, 8.114, 12.572], [2.862, 2.906, 6.956], [1.826, 6.92, 8.309], [10.411, 3.842, 5.866], [1.258, 7.373, 17.464], [6.499, 3.457, 7.189], [7.624, 4.631, 7.234], [4.256, 3.054, 6.035], [7.015, 5.874, 6.41], [8.949, 10.359, 5.494], [3.744, 7.242, 12.834], [7.37, 8.236, 5.368], [0.637, 3.265, 12.981], [3.783, 0.12, 7.063], [2.537, 4.245, 9.736], [3.461, 9.398, 6.032], [8.353, 7.95, 11.332], [7.291, 8.768, 8.574], [8.755, 1.414, 7.559], [5.199, 2.216, 12.196], [9.179, 5.125, 11.999], [7.449, 3.886, 9.99], [0.239, 4.681, 12.264], [0.859, 7.75, 14.398], [2.096, 7.242, 5.163], [6.136, 8.044, 7.684], [7.091, 1.838, 5.43], [3.735, 4.989, 15.478], [9.135, 4.276, 6.779], [0.604, 6.722, 5.65], [6.324, 7.329, 6.22], [3.176, 3.6, 8.414], [3.169, 9.096, 10.976], [9.5, 9.027, 11.494], [7.188, 2.374, 9.49], [7.843, 4.937, 8.797], [9.776, 2.42, 5.284], [10.127, 2.928, 14.154], [1.597, 8.364, 9.007], [1.421, 3.504, 6.449], [3.222, 7.095, 7.486], [9.074, 6.503, 11.201], [3.409, 7.758, 6.008], [8.639, 8.682, 7.615], [4.992, 3.75, 11.716], [4.869, 7.239, 5.499], [5.971, -0.028, 14.435], [10.0, 7.893, 5.385], [8.78, 8.806, 5.966], [1.456, 0.337, 9.773], [7.026, 10.352, 8.822], [6.098, 4.368, 10.733], [1.629, 1.682, 10.671], [3.57, 4.272, 11.009], [3.037, 1.466, 11.353], [5.224, 0.85, 6.839], [3.758, 9.966, 8.524], [7.42, 8.078, 10.001], [4.97, 4.538, 13.181], [0.204, 5.249, 5.03], [0.657, 6.54, 7.267], [2.513, 9.586, 9.566], [5.748, 2.313, 6.317], [9.197, 0.886, 10.131], [9.824, 7.33, 14.403], [5.545, 2.251, 19.068], [7.475, 2.25, 22.794], [5.854, 0.446, 17.13], [6.997, 5.78, 17.43], [4.362, 4.184, 18.695], [4.544, 7.714, 18.534], [0.315, 4.46, 16.815], [3.298, 9.215, 19.14], [2.225, 5.754, 22.787], [10.142, 7.509, 18.653], [9.916, 2.252, 22.736], [0.486, 0.311, 16.873], [7.477, 5.748, 22.788], [2.218, 9.253, 22.791], [9.87, 7.505, 20.78], [8.621, 7.502, 22.366], [2.021, 0.858, 14.721], [6.034, 9.249, 21.266], [0.564, 2.197, 19.106], [8.622, 0.499, 22.368], [0.349, 5.65, 19.218], [7.147, 3.996, 20.977], [3.497, 6.044, 18.229], [7.8, 8.954, 15.514], [3.368, 0.501, 22.366], [4.62, 0.5, 20.782], [7.15, 0.497, 20.98], [5.411, 3.837, 15.079], [4.621, 7.499, 20.779], [3.368, 7.502, 22.363], [3.371, 4.002, 22.368], [9.79, 0.55, 18.566], [5.893, 9.33, 19.13], [5.681, 3.97, 17.167], [0.785, 5.754, 21.26], [7.244, 9.322, 17.342], [8.551, 2.159, 18.953], [6.035, 5.748, 21.265], [7.148, 7.501, 20.978], [4.62, 4.0, 20.783], [9.872, 0.501, 20.78], [0.664, 9.374, 19.107], [9.917, 5.754, 22.733], [2.121, 5.438, 16.796], [8.266, 4.102, 17.559], [3.172, 0.598, 17.329], [1.898, 7.505, 20.972], [1.9, 0.504, 20.975], [9.906, 0.176, 14.29], [6.034, 2.247, 21.266], [7.114, 2.287, 17.547], [0.782, 9.254, 21.261], [7.254, 2.678, 15.465], [4.535, 0.374, 18.708], [9.912, 9.254, 22.736], [0.785, 2.253, 21.263], [2.223, 2.253, 22.792], [5.85, 5.742, 19.151], [1.711, 6.416, 14.854], [6.923, 5.591, 15.445], [3.828, 8.653, 16.757], [4.659, 9.249, 22.734], [8.622, 3.998, 22.364], [4.665, 2.249, 22.74], [4.667, 5.753, 22.739], [7.47, 9.25, 22.799], [1.899, 4.003, 20.977], [2.749, 3.756, 17.802], [10.04, 3.844, 18.631], [9.871, 3.999, 20.778], [2.043, 9.353, 17.508], [1.368, 3.145, 10.021], [6.144, 7.591, 17.282], [0.609, 1.868, 12.014], [1.46, 8.402, 13.011], [8.717, 6.714, 17.584], [8.333, 0.692, 16.979], [1.194, 9.013, 15.438], [9.037, 4.332, 15.304], [8.77, 9.209, 18.597], [7.838, 7.292, 14.306], [7.872, 0.565, 14.772], [3.206, 1.726, 13.316], [2.19, 3.528, 13.38], [4.452, 2.143, 14.946], [9.541, 0.377, 12.011], [5.859, -0.021, 12.293], [4.302, 0.075, 15.516], [3.132, 5.515, 13.58], [3.748, 9.93, 13.328], [8.388, 5.294, 13.393]]}, "run_times": ["melt and quench of 2 cells with the learned potential PET-MAD, 64 runs (164 atoms): 2,049 to 6,253 s each on 4 vCPUs (AMD EPYC, Intel Xeon).", "r²SCAN relaxation in VASP, 128 runs (164 atoms): 1,185 to 4,456 s each on 16 vCPUs (AMD EPYC, Intel Xeon).", "HSE06 single point in VASP, 4 runs (164 atoms): 1,251 to 1,996 s each on 16 vCPUs (AMD EPYC, Intel Xeon)."]}